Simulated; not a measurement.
{"formula": "CaAgGa", "space_group": "Imm2", "property": "electric field gradients and quadrupole couplings", "method": {"name": "r²SCAN", "program": "dft", "known_error": "In our tests on 74 crystals, 83 quadrupole couplings of various elements lay typically 10% from the measured ones, and within 25% four times in five, though small ones can be far off."}, "notes": ["The gradients are for atoms at rest. Vzz is the tensor's principal value of largest size. A coupling is the size of eQVzz/h, for the isotope's tabulated quadrupole moment Q (Stone, IAEA, INDC(NDS)-0833, 2021). A site's number counts its element's sites in the structure's order."], "caution": "Some of these results are doubtful; see the notes after them.", "structure": {"cell": {"a": 4.615, "b": 7.322, "c": 7.755}, "sites": [["Ca", "2a", 0, 0, 0], ["Ca", "2b", 0, 0.5, 0.1021], ["Ag", "4d", 0, 0.2011, 0.3888], ["Ga", "4d", 0, 0.3191, 0.7162]], "relaxed_in": "r²SCAN", "starting_structure": "a guess, made by putting other elements into another crystal's structure, and relaxing or resizing it with learned potentials"}, "values": {"sites": {"Ca1": {"Vzz_1e21_V_per_m2": 0.79, "asymmetry": 0.28, "isotope": "43Ca", "quadrupole_coupling_size_MHz": 0.776, "highest_NQR_line_MHz": 0.165}, "Ca2": {"Vzz_1e21_V_per_m2": -0.81, "asymmetry": 0.3, "isotope": "43Ca", "quadrupole_coupling_size_MHz": 0.8, "highest_NQR_line_MHz": 0.17}, "Ag": {"Vzz_1e21_V_per_m2": 9.86, "asymmetry": 0.31}, "Ga": {"Vzz_1e21_V_per_m2": 1.68, "asymmetry": 0.76, "Vzz_axis": "towards a neighbouring Ag", "isotope": "69Ga", "quadrupole_coupling_size_MHz": 6.96, "highest_NQR_line_MHz": 3.8}}}, "ground_state": {"method": "r²SCAN", "program": "dft", "energy_above_hull_meV_per_atom": 0, "magnetic_order": "none"}, "notes_on_the_results": {"notes": ["By Löwdin's projections, Ga's p orbital along the axis of Vzz holds 0.90 electrons, and the two across it 0.92 each on average. These counts move charge from anions to cations, so they compare only between sites with like neighbours, and to about 0.03 electron. In our tests an imbalance of under 0.2 electron followed the gradient poorly.", "At Ca1, Ca2 and Ag, a coarser mesh of k-points may change the gradient by up to a quarter, or by 0.04 × 10²¹ V/m² where it is small.", "The remaining notes are on the crystal's structure and ground state.", "Learned potentials relaxed some other structures of this formula and put them higher, and DFT didn't calculate them, so one may still be lower."]}, "run_times": {"this_property": ["r²SCAN single point with electric field gradients (6 atoms, 3,072 k-points): 19 s on 16 vCPUs (AMD EPYC).", "r²SCAN single point with electric field gradients (6 atoms, 1,440 k-points): 35 s on 4 vCPUs (AMD EPYC).", "r²SCAN single point (6 atoms, 768 k-points): 33 s on 4 vCPUs (AMD EPYC).", "Together these used 9.6 vCPU-minutes."]}}